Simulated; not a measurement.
{"formula": "K5IO6", "space_group": "C2/m", "property": "Bader charges", "method": {"name": "r²SCAN, with Bader's analysis of the density", "program": "our DFT code", "known_error": "In our tests on over 100 crystals, our DFT code's and VASP's mean charges of an element differed by 0.01 e in the median, and by about 0.3 e at most, in perchlorates, where our DFT code's match a calculation with all the electrons."}, "notes": ["A Bader charge is not an oxidation state: in a salt it's usually smaller, and in an alloy it also counts how the atoms share the space.", "Our own script averages the atoms' charges, and gives any maximum of the density on a bond between two like atoms of a non-metal or metalloid to those atoms.", "The values leave out spin–orbit coupling.", "The remaining notes are on the crystal's structure and ground state.", "The gap in r²SCAN is typically 20 to 30% too narrow, by our tests."], "values": {"mean_charges_e": {"K": 0.83, "I": 3.52, "O": -1.28}, "mean_basin_volumes_Å3": {"K": 20.0, "I": 8.9, "O": 16.3}}, "structure": {"cell": {"a": 6.462, "b": 10.973, "c": 6.244, "beta": 111.1}, "sites": [["K", "2a", 0, 0, 0], ["K", "4g", 0, 0.331, 0], ["K", "4h", 0, 0.1655, 0.5], ["I", "2d", 0, 0.5, 0.5], ["O", "4i", 0.3225, 0, 0.6862], ["O", "8j", 0.1857, 0.3766, 0.6921]], "relaxed_in": "r²SCAN", "starting_structure": "a calculated one, made by putting other elements into a structure from the Materials Project or the Crystallography Open Database and relaxing it with the learned potential PET-OMat"}, "ground_state": {"method": "r²SCAN", "program": "our DFT code", "energy_above_hull_meV_per_atom": 0, "magnetic_order": "none"}, "run_times": {"this_property": ["Our DFT code, r²SCAN single point with Bader charges (12 atoms, 192 k-points): 30 s on 4 vCPUs (Intel Xeon)."]}}